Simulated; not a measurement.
{"formula": "SrGa4", "space_group": "I4/mmm", "property": "Seebeck coefficient against doping and temperature", "of": {"carriers": "electrons"}, "method": {"name": "Boltzmann equation at a constant relaxation time, on r²SCAN's bands with spin–orbit coupling", "program": "The DFT code and BoltzTraP2 26.3.1", "known_error": "In our tests on six undoped semimetals at 300 K, it had the wrong sign in four, and missed the measured coefficients by 9 to 177 μV/K. In later tests with the DFT code on ScAs and WSi₂, whose bands overlap by over 1 eV, it had the right signs, and missed their small coefficients by up to 7 μV/K. Our only test on a doped crystal whose bands overlap by over 0.1 eV in r²SCAN was Cu₃SbSe₄, which is really a semiconductor, and there it missed measured coefficients by up to 340 μV/K."}, "notes": ["Each mass is that of one parabolic band with as many electrons and the same conductivity or Seebeck coefficient. Those are of the electrons alone, and count the undoped crystal's own among them.", "The values without an axis are for grains of all orientations side by side.", "While one sign of carrier conducts, the coefficient depends on how the relaxation time changes with energy, and not on its length. The second set of values has scattering in proportion to the density of states, which in doped crystals missed measurements by more, nearly always falling short, and sometimes had the wrong sign. Among undoped semimetals it had the measured sign in CoSi, NbP, NbAs, TaAs and ScAs, but on r²SCAN's bands not in Fe₂VAl.", "Doping only moves the Fermi level in the static crystal's bands, which is crude at 10²¹ per cm³. Phonon drag and polarons are left out, and whether the crystal can be so doped or so heated isn't calculated."], "caution": "Some of these results are doubtful; see the notes after them.", "structure": {"cell": {"a": 4.432, "c": 10.676}, "sites": [["Sr", "2a", 0, 0, 0], ["Ga", "4d", 0, 0.5, 0.25], ["Ga", "4e", 0, 0, 0.3823]], "relaxed_in": "r²SCAN", "starting_structure": "a measured one from the Crystallography Open Database"}, "values": {"seebeck_coefficient_microvolt_per_K": null}, "ground_state": {"method": "r²SCAN", "program": "dft", "energy_above_hull_meV_per_atom": 0, "magnetic_order": "none"}, "notes_on_the_results": {"notes": ["The interpolation misses further points by about 32 meV and puts a band edge 53 meV beyond every calculated level, which is more than our check allows. So the figures are only a guide, and aren't counted as this crystal's values.", "The undoped crystal's own electrons and holes change the coefficient by 10 μV/K or more up to 10²⁰ per cm³ at 300 K, up to 10²¹ at 600 K and up to 10²¹ at 900 K, and the second set's often at heavier doping and lower temperature too. Those values, of which some even have their sign reversed, hang on the overlap, and on giving electrons and holes the same relaxation time. r²SCAN can close a real gap.", "The bands have an overlap of 1.30 eV, against an overlap of 1.15 eV without spin–orbit coupling. A narrow gap or an overlap can change much with the method, and these results with it.", "Within 0.3 eV of their bottom, the conduction bands have minima at a point near k = (0.12, 0.11, 0.09) (8 valleys), at a point near k = (0.3, 0, 0.24) (8 valleys, 0.24 eV higher) and at a point near k = (0.26, 0, 0.01) (4 valleys, 0.25 eV higher). Here k is in the reciprocal axes of the conventional cell. Valleys with a barrier of under 15 meV between them count as one.", "BoltzTraP2 interpolated the bands from 795 k-points that symmetry leaves distinct, and misses further points in and around the overlap by about 32 meV.", "If the real crystal has a gap, even HSE06 may leave it too narrow or closed, since the structure was relaxed without one, which can move the bonds that set it.", "The undoped values hang on the overlap, and the coefficient above all on the assumption that electrons and holes have the same relaxation time.", "The highest power factor is sought among the dopings of 10¹⁷ to 10²¹ per cm³ that give the coefficient the carriers' own sign, and leave the Fermi level within 0.5 eV of the overlap. At 300, 600 and 900 K it is still rising at one of those limits. At 300, 600 and 900 K its coefficient is under 100 μV/K in size, so the carriers' own conduction of heat would leave a poor thermoelectric."]}, "run_times": {"this_property": ["r²SCAN+SOC single point with band energies, 4 runs (5 atoms, 512 k-points): from 12 s (bands at 48 k-points) to 21 s (bands at 264 k-points) on 16 vCPUs (AMD EPYC), summing to 68 s.", "BoltzTraP2, band interpolation and Boltzmann transport (5 atoms, 6 bands, 795 irreducible k-points): 30 s on 4 vCPUs (AMD EPYC).", "BoltzTraP2, band interpolation and search for valleys (5 atoms, 6 bands, 795 irreducible k-points): 26 s on 4 vCPUs (AMD EPYC).", "Together these used 22 vCPU-minutes."]}}